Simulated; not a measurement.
{"material": "P2₁ HfZrO₄(001) on Im-3m Nb(100)", "what": "A dielectric film's permittivity, and the inverse capacitance of its ideal interface, calculated in r²SCAN+rVV10", "check_against_measurements": "The interface capacitance from this method failed its check against measurements, so it is only an ideal, abrupt interface's and shouldn't be taken for a real device's. On six measured capacitors it did worse than guessing, being about 60 m²/F too low for two of amorphous Al₂O₃, for which sapphire stood in, and from 7 too low to 9 too high for the others. The permittivities were far better than guessing, but also missed the bars that were set beforehand: the static one through a few crystals with soft modes, and the electronic one narrowly.", "cell": {"method": "Both lattices are from r²SCAN+rVV10 in VASP, and the electrode is strained to fit the film. This is the pair's smallest fit, whose faces needn't be those that would grow. The learned potential PET-MAD, with D3's dispersion, relaxed 32 placings and chose the endings and how the two lie. r²SCAN+rVV10 in our DFT code then relaxed the stack to 0.01 eV/Å, within any symmetry that it nearly had, and with the electrode's last 3 Å held where that potential left it. The DFT runs have no spin. It wasn't searched for unstable modes, and nothing tests whether the two would react.", "film": {"bulk_lattice_lengths_A": [5.039, 5.06, 5.247], "atoms": 120, "thickness_between_outer_atoms_A": 25.9, "plane_at_the_interface_before_relaxing": "2 O"}, "electrode": {"bulk_lattice_lengths_A": [3.294, 3.294, 3.294], "atoms": 30, "thickness_between_outer_atoms_A": 8.5, "plane_at_the_interface_before_relaxing": "5 Nb", "strain_in_the_plane": "−2.9% and −3.2%"}, "shortest_distance_across": "2.06 Å, from the electrode's Nb to the film's O"}, "warnings": ["The film is one ordered cell that stands in for an alloy, and its face is named on that cell's axes."], "definitions": "The permittivity is along the film's normal. For a film of thickness t, 1/C per area is t/(ε ε₀) plus this one interface's inverse capacitance, and a capacitor's other interface adds its own. t counts from where the film would begin if all its atoms had the density of its middle, and each Å by which that plane is moved into the film adds 11.29/ε m²/F. A negative value only means that the film acts thinner than t. The added oxide thickness is the same quantity in Å of SiO₂. The electrode's imperfect screening is included. A small part of that, the Fermi level's rise within its bands, was worked out from its levels outside the program. Here t counts from 1.30 Å above the electrode's highest atom. Our DFT code's own output counts t from the input's dielectric_boundary, midway between the two sides, and lacks that small part, so it prints another value.", "with_relaxed_ions": {"method": "r²SCAN+rVV10, on 4×4 k-points with 0.15 eV of Gaussian smearing. A charged sheet over the film draws in 3×10¹² electrons per cm², and the values come from a straight line through the potential's change in the film. The ions relax in its field, at 0 K, with the film free along its normal and in shear but clamped in its plane. Constant forces cancel those that the first relaxation left.", "program": "Our DFT code (PAW, 500 eV)", "known_error": "The permittivity was a median of 4% from measurements at room temperature, on 39 crystals, but four of the five measured above 30 came out 18 to 110% too high. The inverse capacitance failed its check, and in trials on about 40 stacks a thicker film, a tighter relaxation or an electrode's finer k-mesh moved it by up to 0.8 m²/F, but for one that then fell into another structure.", "errors_from_the_lines_bend_and_any_leak_alone": {"permittivity": 0.2, "inverse_capacitance_m2_per_F": 0.06}, "static_permittivity": 19.9, "inverse_interface_capacitance_m2_per_F": -0.8, "added_oxide_thickness_A": -0.3}, "with_frozen_ions": {"method": "r²SCAN+rVV10, on 4×4 k-points with 0.15 eV of Gaussian smearing. A charged sheet over the film draws in 3×10¹² electrons per cm², and the values come from a straight line through the potential's change in the film. The ions are frozen.", "program": "Our DFT code (PAW, 500 eV)", "known_error": "The permittivity was 5% too high on average, against 36 measured crystals. This inverse capacitance wasn't compared with measurements. A k-mesh twice as fine moved it by up to 0.3 m²/F on ten electrodes. VASP repeated it within 0.5 on five of the six stacks that had a value in both codes.", "errors_from_the_lines_bend_and_any_leak_alone": {"permittivity": 0.02, "inverse_capacitance_m2_per_F": 0.1}, "electronic_permittivity": 4.79, "inverse_interface_capacitance_m2_per_F": -2.1, "added_oxide_thickness_A": -0.7}, "bulk_crystal": {"method": "The dielectric response of the film's bulk crystal in r²SCAN+rVV10, along the film's normal, at 0 K and in a fixed cell", "program": "our DFT code", "known_error": "Against measurements, the electronic value was 5% too high on average (41 crystals). The static one was a median of 5% off (43), but up to 60% too high where a mode is soft, and over three times too high in rutile.", "pressure_at_this_lattice_GPa": 0.3, "static_permittivity": 19.9, "electronic_permittivity": 4.82}, "structure": {"about": "As relaxed above. The first 120 atoms are the film's.", "cell_in_the_plane_A": [[5.039, 5.06], [-5.039, 5.06]], "symbols": "O O Hf Hf O O O O Zr Zr O O O O Hf Hf O O O O Zr Zr O O O O Hf Hf O O O O Zr Zr O O O O Hf Hf O O O O Zr Zr O O O O Hf Hf O O O O Zr Zr O O O O Hf Hf O O O O Zr Zr O O O O Hf Hf O O O O Zr Zr O O O O Hf Hf O O O O Zr Zr O O O O Hf Hf O O O O Zr Zr O O O O Hf Hf O O O O Zr Zr O O Nb Nb Nb Nb Nb Nb Nb Nb Nb Nb Nb Nb Nb Nb Nb Nb Nb Nb Nb Nb Nb Nb Nb Nb Nb Nb Nb Nb Nb Nb", "positions_A": "0.06 6.30 41.84; 2.54 3.92 41.65; 1.25 2.51 40.92; 3.86 5.11 40.73; -2.29 6.65 40.04; 0.15 3.80 39.82; 0.14 1.28 39.25; 2.83 4.23 38.93; -1.16 7.61 38.30; 1.25 5.10 38.03; -2.80 6.83 37.41; -0.10 8.88 37.02; -0.13 6.35 36.67; 2.27 4.31 36.24; 1.22 2.55 35.68; 3.91 5.09 35.36; -2.15 6.87 34.80; 0.23 3.82 34.34; 0.23 1.30 34.09; 2.92 4.37 33.59; -1.13 7.61 33.04; 1.23 5.09 32.72; -2.83 6.91 32.17; -0.14 8.89 31.67; -0.15 6.36 31.46; 2.23 4.37 30.95; 1.22 2.56 30.42; 3.92 5.09 30.09; -2.13 6.90 29.56; 0.25 3.83 29.05; 0.24 1.30 28.85; 2.94 4.40 28.33; -1.13 7.62 27.79; 1.23 5.09 27.46; -2.83 6.93 26.93; -0.14 8.89 26.40; -0.14 6.36 26.20; 2.24 4.37 25.69; 1.22 2.56 25.16; 3.93 5.09 24.83; -2.13 6.90 24.30; 0.25 3.83 23.81; 0.24 1.30 23.57; 2.94 4.37 23.08; -1.13 7.62 22.53; 1.26 5.09 22.21; -2.82 6.90 21.65; -0.11 8.90 21.15; -0.16 6.37 20.94; 2.30 4.33 20.40; 1.17 2.61 19.92; 3.99 5.08 19.51; -2.48 6.62 18.96; 0.25 3.94 18.62; 0.07 1.48 18.24; 3.17 4.24 17.74; -0.44 7.95 16.92; 1.48 5.22 17.33; -2.08 6.95 16.28; 0.53 9.48 15.95; 0.06 1.24 41.84; -2.50 3.92 41.65; 1.25 7.57 40.92; -1.18 5.11 40.73; 2.75 6.65 40.04; 0.15 8.86 39.82; 0.14 6.34 39.25; -2.21 4.23 38.93; -1.16 2.55 38.30; -3.79 5.10 38.03; 2.24 6.83 37.41; -0.10 3.82 37.02; -0.13 1.29 36.67; -2.77 4.31 36.24; 1.22 7.61 35.68; -1.13 5.09 35.36; 2.89 6.87 34.80; 0.23 8.88 34.34; 0.23 6.36 34.09; -2.12 4.37 33.59; -1.13 2.55 33.04; -3.81 5.09 32.72; 2.20 6.91 32.17; -0.14 3.83 31.67; -0.15 1.30 31.46; -2.81 4.37 30.95; 1.22 7.62 30.42; -1.12 5.09 30.09; 2.91 6.90 29.56; 0.25 8.89 29.05; 0.24 6.36 28.85; -2.10 4.40 28.33; -1.13 2.56 27.79; -3.81 5.09 27.46; 2.21 6.93 26.92; -0.13 3.83 26.41; -0.14 1.30 26.20; -2.80 4.37 25.70; 1.22 7.62 25.16; -1.11 5.09 24.84; 2.90 6.89 24.29; 0.25 8.89 23.79; 0.25 6.36 23.58; -2.12 4.38 23.10; -1.13 2.57 22.53; -3.79 5.09 22.20; 2.24 6.87 21.62; -0.10 3.85 21.21; -0.16 1.31 20.90; -2.70 4.24 20.51; 1.22 7.62 19.91; -1.16 5.15 19.57; 2.68 6.67 18.80; 0.46 9.04 18.60; 0.10 6.49 18.35; -2.07 4.42 17.76; -1.24 2.74 17.14; -3.45 5.75 17.13; 1.67 7.10 16.27; 0.35 4.19 16.01; -1.00 4.78 6.00; -2.00 6.81 7.58; -1.00 4.80 9.25; -2.00 6.83 11.02; -1.05 4.81 12.64; -2.09 6.80 14.22; 2.03 3.77 6.00; 1.02 5.80 7.58; 2.03 3.77 9.25; 1.03 5.80 11.03; 2.06 3.82 12.67; 1.09 5.74 14.45; 3.03 6.80 6.00; -3.01 3.77 7.58; 3.03 6.82 9.25; -3.05 3.76 11.02; 3.02 6.84 12.59; -3.11 3.49 14.50; -4.02 5.79 6.00; 0.01 2.76 7.58; -4.03 5.79 9.25; -0.01 2.81 10.97; -4.03 5.85 12.64; -0.11 3.00 14.39; 0.01 7.81 6.00; 4.04 4.78 7.58; 0.01 7.82 9.26; 4.05 4.82 11.03; -0.01 7.84 12.78; 4.29 5.16 14.42"}, "run_times": ["structure search with the learned potential PET-MAD and D3 (150 atoms): 302 s on 16 vCPUs (Intel Xeon).", "r²SCAN+rVV10 relaxation of the stack in our DFT code (150 atoms): 734 s on 32 vCPUs (AMD EPYC).", "r²SCAN+rVV10 gating of the stack with frozen ions in our DFT code (150 atoms): 637 s on 32 vCPUs (AMD EPYC).", "r²SCAN+rVV10 gating of the stack with relaxed ions in our DFT code (150 atoms): 3,906 s on 60 vCPUs (Intel Xeon).", "r²SCAN+rVV10 dielectric response of the bulk crystal in our DFT code (12 atoms): 72 s on 16 vCPUs (AMD EPYC)."]}